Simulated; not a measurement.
{"property": "hyperfine couplings of a paramagnetic defect, as ESR and ENDOR would see them", "host": "rutile SnO₂", "formula": "SnO2", "defect": "N on a site of O next to Zn on a site of Sn", "symbol": "N_O–Zn_Sn", "charge": 2, "spin_S": "1/2", "method": "Every coupling is calculated by DFT, and not measured, in the plane-wave PAW program VASP 6.6.1 (a patched build), with the tensors as in Szász, Hornos, Marsman and Gali (Phys. Rev. B 88, 075202). Each is under its method's name: the screened hybrid HSE06; DD-PBE0, an unscreened hybrid with a share of 1/ε∞ = 0.243 of exact exchange (with ε∞ from r²SCAN in our DFT code); the meta-GGA r²SCAN; or the GGA PBEsol. With less exact exchange a trapped carrier tends to spread further. The cell has 120 sites, on r²SCAN's lattice from our DFT code, with one mean-value k-point, a cutoff of 400 eV and the PAW files N, O, Sn_d_GW and Zn_GW. The starting structure and the spin came from an earlier search over sites, shapes and spins, in r²SCAN and HSE06 in our DFT code. HSE06 relaxed it at that spin, aiming at forces under 0.05 eV/Å. Each method was then made self-consistent at that one structure and spin, from HSE06's orbitals. To show the one k-point's error, which is probably smaller in the hybrids, PBEsol was also run on a 2×2×2 Monkhorst–Pack mesh. The contact term includes VASP's perturbative term for the core's polarisation at N and O, which VASP finds with a GGA's potential in every method. It leaves out the frozen core's polarisation at Sn and Zn. The calculation is scalar-relativistic, with no spin–orbit coupling, and so has no g shift and no orbital term. It has no vibrations either. Nuclear spins, moments and abundances are from EasySpin's table, after Stone (IAEA INDC(NDS)-0658 and 0650). For Zn the quadrupole moment is from Stone's later table (INDC(NDS)-0833).", "lab_check": "For nuclei other than transition-metal guests' own, the method passed its check against 73 measured couplings of 45 centres: HSE06's median error in a coupling's size was 7%, with 65 within 30%. DD-PBE0's was 7%, r²SCAN's 10% and PBEsol's 19%. HSE06's median error in 16 measured quadrupole couplings' sizes was 8%, and 58 of 71 centres had the point group of their source's model. Signs weren't checked, and many of the measured values were read from abstracts or from others' tables. Another 8 measured centres have no finished calculation.", "known_error": "In tests in HSE06 on a few centres, the largest coupling of the atom with the most spin changed by up to 7% in a cell twice as large (5 centres, in SiC, AlN, Si₃N₄ and HfO₂), by up to 3% with a higher cutoff and finer grids (9 centres), and by under 1% when relaxed further (10). In the first two of those tests, weaker couplings changed by up to 11% and 6%. All of those were at the Γ point. For five more centres in smaller cells of InGaZnO₄, In₂O₃ and ZnO, three of them at a mean-value point, the higher cutoff and finer grids changed none by over 4%. In narrower gaps the spin reaches further, and the errors are larger: for Se⁺ in Si, in PBEsol, 512 sites on a mesh changed the nearest Si's coupling by about 20%, and a weaker one by over a factor of two. Each PAW file was tested on a few small radicals or free ions, against all-electron X2C in PySCF in the same functional, with the coupling's operator by our own code. Each isotope below has VASP's error in a for the worst test with s-like spin, and for the worst with pure p or d spin, whose a comes from polarisation alone, where there was such a test. Those errors are percentages of the all-electron HSE06 value, and a positive one lies on the side away from zero. With p or d spin, much of r²SCAN's and PBEsol's difference from HSE06 in a is this error in the core's treatment, so b and the atoms' spins compare the functionals more fairly. The field gradients weren't tested in that way. Quadrupole couplings of B, Zn, Ga, Ge and In may be somewhat off. Searching 61 defects again, with three times the random moves, found a lower state at 7 of their 183 stable charges (4%).", "definitions": "Couplings are for H = S·A·I, with the state's whole spin S, and include the sign of the isotope's magnetic moment. The isotropic part a is the contact term. The axial part b is half of the dipolar principal value of largest size, so an axial tensor has a + 2b along its axis and a − b across it. At g = 2, 28.0 MHz splits a line by 1 mT. Vzz is the electric field gradient's principal value of largest size, and η is |Vxx − Vyy|/|Vzz|. In the methods other than HSE06, b and Vzz are from the principal values whose axes lie nearest to HSE06's. An atom's spin is the net spin, in electrons, of all the space that is nearer to it than to any other atom, so a vacancy's is shared among its neighbours. The parts by angular momentum are those within its PAW sphere, which misses much of a diffuse orbital and can take in some of a neighbour's. Places are in Å from the defect's middle. They and the axes are in the Cartesian frame of the primitive cell below. A small v is a vacancy.", "structure_in_HSE06": {"in_words": "One Zn lies between the sites, with 3 O at 1.86 to 1.91 Å and 1 N at 2.17 Å. One N lies between the sites, with 2 O at 1.35 to 1.36 Å and 1 Zn at 2.17 Å. A 3-fold site of O is empty, 2.77 Å from the Zn and 2.02 Å from the N. A 6-fold site of Sn is empty, 1.08 Å from the Zn and 1.10 Å from the N. The two empty sites are 2.07 Å apart. Those two atoms are 2.17 Å apart.", "atoms_as_element_x_y_z_spin": ["Zn 0.39 -1.30 -0.33 0.03", "N 0.14 0.84 -0.57 0.62", "O 1.40 1.32 -0.51 0.18", "O -0.41 0.99 -1.81 0.08", "O -1.42 -1.74 -0.34 0.00", "O 1.21 -1.17 1.38 0.00", "O 1.21 -1.23 -2.05 0.02", "Sn -2.36 2.32 1.24 0.00", "Sn 0.35 -0.41 2.98 0.00", "O 1.59 -3.43 -0.33 0.00", "O -1.30 3.14 -0.31 0.01", "O -1.23 2.99 2.78 0.00", "O -3.03 1.17 2.78 0.00", "O 1.56 1.24 2.80 0.00", "O -3.01 1.19 -0.32 0.00", "O -1.25 -1.65 2.81 0.00"]}, "spin_on_all_atoms_by_element": {"HSE06": {"N": 0.62, "O": 0.33, "Sn": 0.02, "Zn": 0.03}, "DD-PBE0": {"N": 0.62, "O": 0.33, "Sn": 0.02, "Zn": 0.03}, "r²SCAN": {"N": 0.6, "O": 0.34, "Sn": 0.03, "Zn": 0.04}, "PBEsol": {"N": 0.54, "O": 0.38, "Sn": 0.04, "Zn": 0.04}, "PBEsol on the mesh": {"N": 0.54, "O": 0.38, "Sn": 0.04, "Zn": 0.04}}, "isotopes": {"¹⁴N": {"I": "1", "γ/2π_MHz/T": 3.078, "Q_barn": 0.02044, "natural_abundance_percent": 99.632, "tests_on_radicals": {"with s-like spin": {"all_electron_a_in_HSE06_MHz": 127, "VASP's_error_percent": {"HSE06": 2, "r²SCAN": 13, "PBEsol": 5}}, "with pure p spin": {"all_electron_a_in_HSE06_MHz": 26.2, "VASP's_error_percent": {"HSE06": 6, "r²SCAN": 67, "PBEsol": 22}}, "VASP's_error_in_b_in_HSE06_percent": 3}}, "⁶⁷Zn": {"I": "5/2", "γ/2π_MHz/T": 2.669, "Q_barn": 0.122, "natural_abundance_percent": 4.1, "tests_on_radicals": {"with s-like spin": {"all_electron_a_in_HSE06_MHz": 577, "VASP's_error_percent": {"HSE06": -2, "r²SCAN": -1, "PBEsol": 0}}, "VASP's_error_in_b_in_HSE06_percent": 3}}, "¹¹⁹Sn": {"I": "1/2", "γ/2π_MHz/T": -15.966, "natural_abundance_percent": 8.59, "tests_on_radicals": {"with s-like spin": {"all_electron_a_in_HSE06_MHz": -4108, "VASP's_error_percent": {"HSE06": -2, "r²SCAN": -3, "PBEsol": 4}}, "with pure p spin": {"all_electron_a_in_HSE06_MHz": -1134, "VASP's_error_percent": {"HSE06": -9, "r²SCAN": -22, "PBEsol": 8}}, "VASP's_error_in_b_in_HSE06_percent": 0}}, "¹⁷O": {"I": "5/2", "γ/2π_MHz/T": -5.774, "Q_barn": -0.0256, "natural_abundance_percent": 0.038, "tests_on_radicals": {"with s-like spin": {"all_electron_a_in_HSE06_MHz": -275, "VASP's_error_percent": {"HSE06": 3, "r²SCAN": 15, "PBEsol": 6}}, "with pure p spin": {"all_electron_a_in_HSE06_MHz": -58.8, "VASP's_error_percent": {"HSE06": 5, "r²SCAN": 69, "PBEsol": 19}}, "VASP's_error_in_b_in_HSE06_percent": 2}}}, "about_the_shells": "No symmetry was imposed on the runs. The approximate point group has those of the crystal's operations that keep the nearby atoms within 0.07 Å (0.2 Å in a flexible network, if its bonds match), and the main spins and their couplings within 15%, in HSE06 or on a mesh if one was run. Spins and tensors are averaged over it, since the supercell and its k-point often have less symmetry than the defect. Where they split like nuclei by more than that, the group found is too low. A shell is the nuclei of one element that lie about as far from the defect's middle and whose principal values match within about 5% of the largest, by symmetry or by chance. Its values are their mean, and its place, neighbours and axis are those of one of them. Only the defect's own atoms, those with the most spin and the most strongly coupled are given, and none that lies nearly as close to the defect's image in the next cell. The values are for one frozen structure, whose spin can be gathered on fewer atoms than ESR finds. A real centre that hops or tunnels between like distortions shows their average, and one on another of the host's sites may differ.", "approximate_point_group": "C1", "shells": [{"nucleus": "¹⁴N", "count": 1, "role": "the defect's own and the one with the most spin in HSE06", "place_Å": "0.14 0.84 -0.57", "neighbours": "2 O at 1.35 to 1.36 Å and 1 Zn at 2.17 Å", "spin_on_each_atom": {"HSE06": 0.622, "DD-PBE0": 0.621, "r²SCAN": 0.602, "PBEsol": 0.544, "PBEsol on the mesh": 0.544}, "spin_in_its_sphere_in_HSE06": {"s": 0.021, "p": 0.46}, "isotropic_a_MHz": {"HSE06": 38.9, "DD-PBE0": 38.2, "r²SCAN": 54.7, "PBEsol": 22.6, "PBEsol on the mesh": 22.5}, "core's_part_of_a_in_HSE06_MHz": -38.5, "axial_b_MHz": {"HSE06": 39.2, "DD-PBE0": 39.1, "r²SCAN": 39.0, "PBEsol": 33.5, "PBEsol on the mesh": 33.5}, "principal_values_in_HSE06_MHz": [117, -1.27, 0.64], "axis_of_b_in_HSE06": "-0.39 0.88 0.29", "quadrupole_coupling_eQVzz/h_MHz": {"HSE06": 5.06, "DD-PBE0": 5.06, "r²SCAN": 5.06, "PBEsol": 4.89, "PBEsol on the mesh": 4.89}, "η_in_HSE06": 0.36}, {"nucleus": "⁶⁷Zn", "count": 1, "role": "the defect's own", "place_Å": "0.39 -1.30 -0.33", "from_the_nearest_atom_with_the_most_spin_Å": 2.17, "neighbours": "3 O at 1.86 to 1.91 Å and 1 N at 2.17 Å", "spin_on_each_atom": {"HSE06": 0.031, "DD-PBE0": 0.031, "r²SCAN": 0.035, "PBEsol": 0.041, "PBEsol on the mesh": 0.041}, "spin_in_its_sphere_in_HSE06": {"s": 0.001, "p": 0.013, "d": 0.018}, "isotropic_a_MHz": {"HSE06": 0.88, "DD-PBE0": 0.95, "r²SCAN": -1.37, "PBEsol": 6.2, "PBEsol on the mesh": 6.19}, "axial_b_MHz": {"HSE06": 4.73, "DD-PBE0": 4.75, "r²SCAN": 5.27, "PBEsol": 5.61, "PBEsol on the mesh": 5.6}, "principal_values_in_HSE06_MHz": [10.3, -4.34, -3.36], "axis_of_b_in_HSE06": "-0.12 0.99 -0.11", "quadrupole_coupling_eQVzz/h_MHz": {"HSE06": 31.7, "DD-PBE0": 31.8, "r²SCAN": 31.8, "PBEsol": 30.9, "PBEsol on the mesh": 31.0}, "η_in_HSE06": 0.08}, {"nucleus": "¹¹⁹Sn", "count": 1, "place_Å": "-2.22 2.24 -1.92", "from_the_nearest_atom_with_the_most_spin_Å": 3.06, "neighbours": "6 O at 2.03 to 2.21 Å", "spin_on_each_atom": {"HSE06": 0.009, "DD-PBE0": 0.009, "r²SCAN": 0.01, "PBEsol": 0.012, "PBEsol on the mesh": 0.012}, "spin_in_its_sphere_in_HSE06": {"s": 0.005, "p": 0.005, "d": 0.003}, "isotropic_a_MHz": {"HSE06": -237, "DD-PBE0": -239, "r²SCAN": -318, "PBEsol": -424, "PBEsol on the mesh": -441}, "axial_b_MHz": {"HSE06": -12.8, "DD-PBE0": -12.9, "r²SCAN": -13.0, "PBEsol": -14.5, "PBEsol on the mesh": -14.5}, "principal_values_in_HSE06_MHz": [-262, -224, -223], "axis_of_b_in_HSE06": "0.85 -0.52 0.07"}, {"nucleus": "¹¹⁹Sn", "count": 1, "place_Å": "0.29 -0.29 -3.53", "from_the_nearest_atom_with_the_most_spin_Å": 3.17, "neighbours": "6 O at 1.99 to 2.26 Å", "spin_on_each_atom": {"HSE06": 0.011, "DD-PBE0": 0.011, "r²SCAN": 0.012, "PBEsol": 0.015, "PBEsol on the mesh": 0.015}, "spin_in_its_sphere_in_HSE06": {"s": 0.004, "p": 0.007, "d": 0.004}, "isotropic_a_MHz": {"HSE06": -171, "DD-PBE0": -174, "r²SCAN": -231, "PBEsol": -344, "PBEsol on the mesh": -335}, "axial_b_MHz": {"HSE06": -16.4, "DD-PBE0": -16.5, "r²SCAN": -16.9, "PBEsol": -19.2, "PBEsol on the mesh": -19.4}, "principal_values_in_HSE06_MHz": [-204, -155, -154], "axis_of_b_in_HSE06": "-0.46 0.55 0.70"}, {"nucleus": "¹⁷O", "count": 1, "place_Å": "1.40 1.32 -0.51", "from_the_nearest_atom_with_the_most_spin_Å": 1.35, "neighbours": "1 N at 1.35 Å and 2 Sn at 2.14 to 2.30 Å", "spin_on_each_atom": {"HSE06": 0.18, "DD-PBE0": 0.18, "r²SCAN": 0.181, "PBEsol": 0.191, "PBEsol on the mesh": 0.191}, "spin_in_its_sphere_in_HSE06": {"s": 0.004, "p": 0.141}, "isotropic_a_MHz": {"HSE06": -23.8, "DD-PBE0": -23.4, "r²SCAN": -33.1, "PBEsol": -11.9, "PBEsol on the mesh": -11.7}, "core's_part_of_a_in_HSE06_MHz": 26.2, "axial_b_MHz": {"HSE06": -32.9, "DD-PBE0": -32.8, "r²SCAN": -32.2, "PBEsol": -32.2, "PBEsol on the mesh": -32.1}, "principal_values_in_HSE06_MHz": [-89.5, 10.3, 7.75], "axis_of_b_in_HSE06": "-0.36 0.91 0.23", "quadrupole_coupling_eQVzz/h_MHz": {"HSE06": -11.3, "DD-PBE0": -11.3, "r²SCAN": -11.1, "PBEsol": -10.5, "PBEsol on the mesh": -10.5}, "η_in_HSE06": 0.32}, {"nucleus": "¹¹⁹Sn", "count": 1, "place_Å": "2.58 2.18 1.27", "from_the_nearest_atom_with_the_most_spin_Å": 3.34, "neighbours": "6 O at 2.03 to 2.30 Å", "spin_on_each_atom": {"HSE06": 0.002, "DD-PBE0": 0.002, "r²SCAN": 0.002, "PBEsol": 0.004, "PBEsol on the mesh": 0.004}, "spin_in_its_sphere_in_HSE06": {"s": 0.001, "p": 0.001, "d": 0.001}, "isotropic_a_MHz": {"HSE06": -44.9, "DD-PBE0": -45.5, "r²SCAN": -71.0, "PBEsol": -128, "PBEsol on the mesh": -125}, "axial_b_MHz": {"HSE06": -2.71, "DD-PBE0": -2.73, "r²SCAN": -2.79, "PBEsol": -3.77, "PBEsol on the mesh": -3.85}, "principal_values_in_HSE06_MHz": [-50.3, -42.4, -41.9], "axis_of_b_in_HSE06": "0.71 0.11 0.69"}, {"nucleus": "¹¹⁹Sn", "count": 1, "place_Å": "2.59 2.23 -2.04", "from_the_nearest_atom_with_the_most_spin_Å": 3.18, "neighbours": "6 O at 2.02 to 2.14 Å", "spin_on_each_atom": {"HSE06": 0.0, "DD-PBE0": 0.0, "r²SCAN": 0.0, "PBEsol": 0.001, "PBEsol on the mesh": 0.001}, "spin_in_its_sphere_in_HSE06": {"s": -0.001, "p": -0.001, "f": 0.001}, "isotropic_a_MHz": {"HSE06": 36.9, "DD-PBE0": 36.7, "r²SCAN": 58.8, "PBEsol": 50.7, "PBEsol on the mesh": 49.8}, "axial_b_MHz": {"HSE06": 1.5, "DD-PBE0": 1.49, "r²SCAN": 1.82, "PBEsol": 1.72, "PBEsol on the mesh": 1.73}, "principal_values_in_HSE06_MHz": [40.0, 36.8, 34.1]}, {"nucleus": "¹⁷O", "count": 1, "place_Å": "-0.41 0.99 -1.81", "from_the_nearest_atom_with_the_most_spin_Å": 1.36, "neighbours": "1 N at 1.36 Å and 2 Sn at 2.21 to 2.26 Å", "spin_on_each_atom": {"HSE06": 0.083, "DD-PBE0": 0.083, "r²SCAN": 0.083, "PBEsol": 0.086, "PBEsol on the mesh": 0.086}, "spin_in_its_sphere_in_HSE06": {"s": 0.001, "p": 0.052}, "isotropic_a_MHz": {"HSE06": -7.63, "DD-PBE0": -7.4, "r²SCAN": -14.7, "PBEsol": -2.25, "PBEsol on the mesh": -2.05}, "core's_part_of_a_in_HSE06_MHz": 10.1, "axial_b_MHz": {"HSE06": -15.4, "DD-PBE0": -15.4, "r²SCAN": -14.9, "PBEsol": -14.2, "PBEsol on the mesh": -14.0}, "principal_values_in_HSE06_MHz": [-38.5, 8.92, 6.7], "axis_of_b_in_HSE06": "-0.26 0.95 0.18", "quadrupole_coupling_eQVzz/h_MHz": {"HSE06": -12.3, "DD-PBE0": -12.3, "r²SCAN": -12.1, "PBEsol": -11.3, "PBEsol on the mesh": -11.3}, "η_in_HSE06": 0.79}], "agreement_between_methods": {"about": "Each is against HSE06. The overlap is 1 − Σ|s − s′|/Σ(|s| + |s′|) over all atoms, and is 1 where their spins are the same. The counts and the mean are over the shells above that have a principal value of 5 MHz or more in HSE06, and the mean is of the changes' sizes, in the principal value whose axis lies nearest to that of HSE06's largest. DD-PBE0 has nearly HSE06's share of exact exchange in this host, so their agreement is little test.", "DD-PBE0": {"overlap_of_the_atoms'_spins": 1.0, "shells_with_the_same_sign_of_a": "8 of 8", "same_strongest_shell": true, "mean_change_in_the_largest_principal_value_percent": 1}, "r²SCAN": {"overlap_of_the_atoms'_spins": 0.98, "shells_with_the_same_sign_of_a": "7 of 8", "same_strongest_shell": true, "mean_change_in_the_largest_principal_value_percent": 27}, "PBEsol": {"overlap_of_the_atoms'_spins": 0.92, "shells_with_the_same_sign_of_a": "8 of 8", "same_strongest_shell": true, "mean_change_in_the_largest_principal_value_percent": 62}}, "host_crystal": {"space_group": "P4_2/mnm", "primitive_cell_Å": ["0.0000 0.0000 3.2007", "4.7596 0.0000 0.0000", "0.0000 4.7596 0.0000"], "supercell_matrix": [[-2, 2, -1], [2, -1, -2], [-2, -2, 1]], "nearest_image_Å": 12.4}, "run_times": ["a rough start in PBEsol or PBEsol+U, an HSE06 relaxation, and the couplings in HSE06 and then in the three other methods, and in PBEsol on a mesh, in VASP (120 atoms): 12,688 s on 16 vCPUs (Intel Xeon)."]}